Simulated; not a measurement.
{"formula": "VFeIrZn", "space_group": "F-43m", "property": "orbital make-up of the electronic states", "method": {"name": "r²SCAN, with Löwdin's projections of the states", "program": "our DFT code", "known_error": "In our tests on 61 crystals, our DFT code and VASP agreed within 0.05 eV on a centre and 1 point on a share nine times in ten, but another choice of orbitals often changes a share by 10 to 60% of itself, and typically moves a centre by 0.1 eV, or by 0.3 for an early metal's d and 0.7 for a metal's p."}, "notes": ["Our DFT code projects the states on free atoms' orbitals, made orthogonal by Löwdin's method, and our own script averages over energy, so counts and shares are approximate.", "A shell's centre is the mean energy of the middle 80% of its filled states, over all its element's atoms, and its marks are the means around their 10% and 90% points. Its count includes its share of the bonds, so a formally empty shell has one too.", "In our tests against measurement (in arXiv:1505.05245 and arXiv:2007.11150), r²SCAN put the d states of Zn and Cd 1.6 to 3.2 eV too high.", "Energies are from the Fermi level, and states are counted down to −12 eV, or −17 for V 3d and Zn 3d. A shell may have gaps between its marks, so its centre is a mean and needn't be a level. Weight in a distant band can pull a mark far out, and the centre too.", "Densities of states are of both spins, and are converged to about 5%, except beside narrow peaks and in dips. Those at the Fermi level are averaged over about 0.1 eV, so beside a steep edge they take in its tail.", "The rest of the states lies in shells that aren't named, such as most elements' outer s, or in no orbital, as between the atoms. Most metals' empty p shells aren't projected on, so their neighbours' counts and shares take in part of that weight.", "These states are calculated without spin–orbit coupling, which would split Ir 5d.", "The remaining notes are on the crystal's structure and ground state.", "r²SCAN puts the magnetic metals Cr, Fe and Co too low in energy beside many of their compounds, so one that has been made can seem unstable, most of all where that element is among its competing phases.", "r²SCAN can give a metal moments that are too large, or that the real one lacks, and can choose the wrong order."], "structure": {"cell": {"a": 5.93}, "sites": [["V", "4a", 0, 0, 0], ["Fe", "4c", 0.25, 0.25, 0.25], ["Ir", "4d", 0.75, 0.75, 0.75], ["Zn", "4b", 0.5, 0.5, 0.5]], "relaxed_in": "r²SCAN", "starting_structure": "a calculated one from the Open Quantum Materials Database"}, "values": {"filled_shells": {"V 3d": {"electrons_per_atom": 4.0, "centre_eV": -2.34, "lower_mark_eV": -5.1, "upper_mark_eV": -0.6}, "Fe 3d": {"electrons_per_atom": 6.8, "centre_eV": -2.52, "lower_mark_eV": -4.5, "upper_mark_eV": -0.5}, "Ir 5d": {"electrons_per_atom": 8.1, "centre_eV": -3.5, "lower_mark_eV": -5.8, "upper_mark_eV": -1.6}, "Zn 3d": {"electrons_per_atom": 9.9, "centre_eV": -7.43, "lower_mark_eV": -7.6, "upper_mark_eV": -6.4}}, "states_at_the_fermi_level_per_eV_per_atom": 0.82, "mean_states_per_eV_per_atom_in_ranges_from_the_fermi_level": {"−1.5 to 0 eV": 0.85, "−0.3 to 0 eV": 0.71, "0 to 0.3 eV": 0.71, "0 to 1.5 eV": 0.86}, "shares_at_the_fermi_level_percent": {"Fe 3d": 51, "V 3d": 18, "Ir 5d": 18, "Zn 3d": 1, "the rest": 12}, "states_at_the_fermi_level_per_eV_per_atom_of_its_element": {"V 3d": 0.59, "Fe 3d": 1.67, "Ir 5d": 0.58, "Zn 3d": 0.025}}, "ground_state": {"method": "r²SCAN", "program": "our DFT code", "energy_above_hull_meV_per_atom": 77, "magnetic_order": "antiferromagnetic"}, "notes_on_the_results": {"notes": ["Within 1.5 eV of the Fermi level the density of states, per eV and atom and averaged over about 0.1 eV, is highest (1.59) at the upper end of that range. Within 1.5 eV of the Fermi level it is lowest (0.42) at +0.50 eV."]}, "run_times": {"this_property": ["Our DFT code, r²SCAN single point with density of states (8 atoms, 486 k-points, 2,816-point k-mesh for the density of states, spin-polarised): 59 s on 16 vCPUs (AMD EPYC)."]}}